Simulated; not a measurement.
{"formula": "SrRh4Sb2", "space_group": "P4_2/mnm", "property": "optical response and colour of a metal", "method": {"name": "r²SCAN", "program": "dft", "known_error": "In our tests on 21 metals, its reflectance near 633 nm missed the measured one by 4 percentage points in the median, but by 19 to 28 in copper, TiN and AuAl₂, and in an earlier test by 38 in VN."}, "notes": ["The spectrum is that of independent particles, without local fields or spin–orbit coupling. The free electrons' damping isn't calculated, but taken as 0.1 eV. The transitions between bands are smeared by 0.1 eV, and their lifetimes, which would smooth peaks and dips, are left out.", "A reflectance is a flat surface's at normal incidence, and the colour is that of its mirror reflection in daylight. They and ε are means over polarisations. The film is free-standing and has that mean ε, and the sunlight is AM1.5G. The sphere is far smaller than the wavelength, and a value for a range is a mean over photon energy.", "The lowest plasmon is taken as the first energy at which ε₁ rises through zero with an ε₂ under 2, or under 5 if that zero is sharp. The strongest peak of energy loss can lie far higher. Over 8 eV ε₁ often grazes zero, so the plasmon can be many eV wide, and another zero could have counted. Its energy hasn't been tested against measurement."], "structure": {"cell": {"a": 8.116, "c": 4.033}, "sites": [["Sr", "2a", 0, 0, 0], ["Rh", "8i", 0.1519, 0.5765, 0], ["Sb", "4f", 0.2724, 0.2724, 0]], "relaxed_in": "r²SCAN", "starting_structure": "a calculated one from the Alexandria database"}, "values": {"unscreened_plasma_energy_of_free_electrons_eV": 3.56, "least_unscreened_plasma_energy_over_polarisations_eV": 2.5, "polarisation_of_plasmon_and_onset": "along c", "lowest_plasmon_eV": 14.13, "interband_onset_eV": null, "reflectance_percent": {"450 nm": 53, "550 nm": 60, "633 nm": 64, "650 nm": 64}, "permittivity_at_633_nm": {"ε1": -7.7, "ε2": 25}, "interband_ε2": {"0.5 eV": 42, "0.75 eV": 31, "1 eV": 35, "1.25 eV": 34, "1.5 eV": 30, "2 eV": 23, "3 eV": 11, "5 eV": 5.3}, "plasmonic_quality_−ε1/ε2_at_633_nm": 0.31, "colour_CIELAB": {"L*": 82, "a*": 1, "b*": 6, "C*": 6}, "sunlight_absorbed_by_an_opaque_piece_percent": 39, "daylight_through_a_10_nm_film_percent": 23, "width_of_hyperbolic_range_eV": 0.0, "absorption_of_a_small_sphere_in_water_um2_per_um3": {"400 to 700 nm": 18, "700 to 1350 nm": 4.1}, "mean_interband_ε2_from_800_to_2500_nm": 34}, "ground_state": {"method": "r²SCAN", "program": "dft", "energy_above_hull_meV_per_atom": 26, "magnetic_order": "none"}, "notes_on_the_results": {"notes": ["The free electrons' plasma energy is 3.56 eV (2.5 across c and 5.1 along c). The plasmon is given for light polarised along c, where the crystal conducts best. That polarisation's ε₁ first rises through zero at 5.03 eV, but with an ε₂ of 5.2 that is too damped to count as a plasmon. The lowest zero that is sharp, or has little loss, is the plasmon at 14.13 eV.", "For light polarised along c, the ε₂ of the transitions between bands is already over 1 at 0.3 eV, the lowest energy that is looked at, so no onset is given. A clear window, in which it stays under 1 just above the plasmon, is looked for only where the plasmon lies under 5 eV.", "The absorption of a small sphere of it in water has no strong, clear peak between 0.5 and 5 eV, but rises to 64 μm² per μm³ by 5 eV. The sphere's plasmon needs ε₁ near −3.5 and a small ε₂.", "From 0.54 eV to 1.78 eV, ε₁ is negative for one polarisation and positive for another, and that is the widest of several such stretches. But to count as hyperbolic it has to be larger in size than ε₂ in both, and no such range is 0.05 eV wide. Within that stretch it comes nearest at 0.81 eV, where ε is 18 + 33i across c and −21 + 40i along c."]}, "run_times": {"this_property": ["r²SCAN single point with independent-particle optics (14 atoms, 216 k-points, 239 bands, k·p interpolation between the k-points): 3.3 min on 4 vCPUs (AMD EPYC)."]}}